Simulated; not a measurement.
{"material": "amorphous Ge₃₃As₂₅Te₄₂", "family": "selector and phase-change alloys", "design": {"base": "Te", "second": "As", "second_percent": 25, "third": "Ge", "third_percent": 33, "fourth": null, "fourth_percent": 0}, "nominal_atomic_percent": {"As": 25.0, "Ge": 33.0, "Te": 42.0}, "method": "One cell of this glass, which learned potentials quenched from the melt and DFT then relaxed. One cell's values scatter about the glass's. The melts were cooled under a load, which was chosen to bring six trial glasses near their measured densities. So fast a quench leaves more disorder than a real glass has, and the composition may really crystallise or unmix. VASP then calculated the cells in r²SCAN+rVV10 at one k-point, without spin. A cell counts as relaxed if no force is over 0.15 eV/Å. A learned potential proposes how the ions follow a strain or a field, and directions in which it slides are pinned. That can leave one cell's modulus a fifth too high. The moduli are Voigt's averages, an upper bound. Neighbours are counted within 0.4 Å of the sum of their covalent radii but not across four-membered rings, and their means are over the atoms. The mean bond length averages each kind of bond's median. The formation energy is from the elements' crystals and molecules, whose runs had their own cutoff and k-meshes, with no correction. The electrons' responses are plain r²SCAN's. The spectrum is of independent electrons on a finer mesh, with the empty bands raised by HSE06's shift. Tauc's line is fitted where α is 100,000 to 400,000 per cm. The index is at 1550 nm, from that spectrum alone. The index leaves out the defects' absorption, below the Tauc gap or under 0.25 eV in r²SCAN. A nearly gapless cell's index can be a fifth from the others'.", "check_against_measurements": {"summary": "Against measurements on chalcogenide films and glasses, this method's mean error, and its root-mean-square error in a change, were: density 3% low and 4% (32 cases, and 1 with no value); Young's modulus 14% low and 20% (32 cases); index 7% high and 11% (18 cases); dielectric constant κ 4% high and 24% (8 cases, and 2 with no value); Tauc gap 22% low and 29% (27 cases). Over amorphous materials of all sorts, they were 1% high and 2% for 50 bond lengths, and 1% high and 13% for 53 coordination numbers. Between like materials the Tauc gap did no better than predicting no change. There were too few cases to judge dielectric constant κ. No formation energy or thermal conductivity was compared.", "properties": {"density": {"bar": "met", "least_change_taken_as_resolved": "10%"}, "Young's modulus": {"bar": "missed, with an error in a change of 20%, against a bar of 13% and 44% for predicting no change", "least_change_taken_as_resolved": "22%"}, "refractive index": {"bar": "missed, with an error in a change of 11%, against a bar of 3.5% and 22% for predicting no change", "least_change_taken_as_resolved": "13%"}, "mean bond length": {"bar": "missed, with an error in a change of 2.7% among films, against a bar of 2% and 22% for predicting no change", "least_change_taken_as_resolved": "4%"}, "mean coordination number": {"bar": "missed, with an error in a change of 13% (15% among films), against a bar of 10% and 69% for predicting no change", "least_change_taken_as_resolved": "17%"}}, "failed": {"Tauc gap, between like materials": "an error in a change of 29%, against a bar of 9% and 24% for predicting no change"}}, "atoms_in_the_cell": {"As": 26, "Ge": 34, "Te": 43}, "density_g_per_cm3": 5.261, "youngs_modulus_gpa": 24.944, "mean_coordination": 2.913, "mean_bond_length_angstrom": 2.58, "formation_energy_ev_per_atom": 0.081, "bulk_modulus_gpa": 20.216, "shear_modulus_gpa": 9.636, "failures": [], "structure_from_the_learned_potential": {"cubic_cell_side_angstrom": 14.601, "positions_angstrom": {"As": [[7.472, 5.462, 1.977], [2.506, 5.635, 13.063], [1.462, 0.716, 6.35], [9.809, 7.814, 4.318], [1.374, 0.028, 12.189], [13.966, 7.707, 10.678], [1.201, 6.851, 7.458], [7.927, 7.168, 10.484], [1.198, 7.115, 3.048], [2.423, 9.001, 7.65], [3.522, 0.849, 3.391], [0.466, 10.093, 4.429], [5.001, 2.833, 3.262], [6.04, 10.101, 9.524], [13.69, 8.168, 7.652], [0.97, 14.146, 0.86], [3.442, 6.515, 3.964], [7.408, 8.336, 8.343], [5.253, 8.326, 13.108], [12.628, 2.302, 1.856], [13.85, 1.615, 9.193], [2.577, 1.473, 1.185], [1.659, 1.85, 8.57], [8.543, 3.248, 5.542], [0.345, 10.148, 8.49], [7.062, 9.229, 11.62]], "Ge": [[13.852, 14.515, 10.995], [2.121, 12.963, 6.728], [12.844, 9.548, 13.822], [3.999, 8.682, 9.575], [9.178, 4.018, 3.164], [1.969, 12.143, 12.29], [8.094, 14.028, 7.671], [5.244, 13.842, 2.623], [10.319, 3.796, 9.53], [4.586, 2.325, 12.519], [8.49, 13.352, 12.054], [0.204, 11.464, 6.432], [4.46, 0.716, 14.348], [7.573, 7.058, 3.836], [6.128, 2.544, 5.461], [1.14, 4.935, 1.939], [8.031, 1.297, 9.553], [10.103, 8.326, 10.437], [13.705, 0.39, 7.071], [3.358, 4.127, 4.606], [10.979, 13.278, 12.745], [13.583, 11.36, 2.626], [4.165, 12.978, 13.551], [9.614, 0.97, 6.014], [4.754, 6.121, 12.148], [2.604, 0.182, 10.067], [4.706, 7.049, 1.787], [9.976, 11.732, 4.206], [5.913, 12.873, 4.816], [12.123, 0.331, 3.452], [9.939, 8.607, 2.003], [13.233, 0.462, 0.29], [4.669, 7.947, 5.667], [11.831, 6.611, 10.246]], "Te": [[7.767, 3.853, 8.996], [12.183, 2.024, 5.629], [7.847, 11.48, 5.948], [3.665, 11.572, 5.125], [0.23, 13.856, 3.376], [6.455, 5.86, 5.78], [12.107, 1.19, 12.561], [10.742, 1.245, 9.291], [0.931, 5.806, 9.86], [8.746, 12.333, 9.699], [3.875, 11.978, 1.39], [12.537, 8.615, 1.684], [3.518, 4.648, 0.717], [2.467, 8.487, 1.235], [12.517, 12.708, 6.64], [3.024, 9.107, 11.976], [2.993, 12.375, 9.138], [6.643, 11.973, 13.387], [5.546, 0.145, 6.598], [10.149, 2.63, 1.115], [11.035, 4.739, 11.869], [11.493, 13.102, 0.759], [8.843, 10.942, 1.848], [4.724, 6.161, 9.539], [8.882, 6.887, 0.302], [13.75, 4.444, 0.382], [6.012, 9.12, 3.551], [5.089, 0.756, 10.506], [0.192, 11.311, 14.557], [4.177, 3.51, 7.025], [10.366, 9.832, 12.651], [13.011, 8.703, 5.199], [9.271, 14.302, 3.68], [6.356, 4.217, 12.894], [11.14, 5.591, 3.928], [2.15, 3.206, 12.145], [8.136, 1.305, 12.243], [0.911, 3.402, 4.046], [9.818, 9.431, 8.054], [11.574, 5.435, 7.946], [13.883, 7.213, 13.241], [12.656, 12.169, 11.008], [6.737, 0.66, 1.019]]}}, "structure_relaxed_by_dft": {"cubic_cell_side_angstrom": 14.621, "positions_angstrom": {"As": [[7.358, 5.555, 1.913], [2.564, 5.644, 12.96], [1.463, 0.765, 6.418], [9.765, 7.885, 4.293], [1.418, 14.578, 12.216], [14.136, 7.649, 10.757], [1.415, 6.858, 7.428], [8.122, 7.181, 10.458], [1.147, 7.195, 3.031], [2.546, 9.08, 7.6], [3.457, 0.853, 3.388], [0.374, 10.097, 4.478], [4.97, 2.807, 3.153], [6.224, 10.149, 9.567], [13.868, 8.065, 7.69], [0.88, 14.141, 1.004], [3.412, 6.549, 3.82], [7.511, 8.354, 8.325], [5.313, 8.352, 13.082], [12.559, 2.354, 1.86], [13.947, 1.684, 9.298], [2.536, 1.434, 1.181], [1.732, 1.829, 8.637], [8.442, 3.295, 5.438], [0.373, 10.104, 8.541], [7.195, 9.222, 11.651]], "Ge": [[13.924, 14.518, 11.031], [2.033, 12.997, 6.75], [12.947, 9.456, 13.868], [4.191, 8.714, 9.48], [9.053, 4.084, 3.096], [1.862, 12.074, 12.374], [8.106, 13.995, 7.744], [5.199, 13.829, 2.654], [10.415, 3.791, 9.591], [4.587, 2.277, 12.578], [8.513, 13.33, 12.114], [0.109, 11.471, 6.5], [4.42, 0.611, 14.373], [7.503, 7.148, 3.788], [6.098, 2.464, 5.355], [0.985, 5.03, 1.846], [8.195, 1.252, 9.612], [10.283, 8.36, 10.403], [13.711, 0.518, 7.14], [3.317, 4.155, 4.448], [11.018, 13.113, 12.823], [13.445, 11.39, 2.773], [4.122, 12.88, 13.597], [9.546, 1.031, 6.031], [4.871, 6.113, 12.122], [2.696, 0.136, 10.139], [4.64, 7.161, 1.609], [9.91, 11.719, 4.265], [5.878, 12.883, 4.86], [12.078, 0.404, 3.576], [9.894, 8.65, 1.97], [13.217, 0.472, 0.363], [4.576, 7.943, 5.617], [11.97, 6.59, 10.308]], "Te": [[7.879, 3.798, 8.997], [12.144, 2.147, 5.704], [7.757, 11.389, 5.962], [3.543, 11.648, 5.082], [0.14, 13.883, 3.503], [6.415, 5.917, 5.74], [12.16, 1.069, 12.617], [10.869, 1.239, 9.392], [1.064, 5.783, 9.822], [8.897, 12.393, 9.755], [3.811, 11.949, 1.44], [12.51, 8.607, 1.701], [3.409, 4.723, 0.689], [2.372, 8.608, 1.192], [12.5, 12.843, 6.708], [3.19, 9.205, 11.847], [3.151, 12.438, 9.048], [6.616, 11.884, 13.302], [5.482, 0.177, 6.608], [10.08, 2.674, 1.078], [11.013, 4.812, 11.95], [11.347, 13.297, 0.85], [8.756, 10.968, 1.871], [4.897, 6.178, 9.503], [8.87, 6.901, 0.257], [13.476, 4.524, 0.404], [5.883, 9.175, 3.526], [5.162, 0.665, 10.623], [0.014, 11.438, 0.014], [4.168, 3.586, 6.864], [10.521, 9.787, 12.724], [13.041, 8.584, 5.302], [9.217, 14.314, 3.734], [6.373, 4.142, 12.94], [11.032, 5.628, 3.957], [2.191, 3.219, 12.094], [8.175, 1.27, 12.311], [0.845, 3.477, 3.965], [9.944, 9.393, 8.016], [11.736, 5.386, 8.017], [14.215, 7.192, 13.307], [12.788, 12.153, 11.002], [6.734, 0.514, 1.02]]}}, "run_times": ["melt and quench on a learned NEP in LAMMPS, and an anneal on PET-MAD-S 1.6, 6 runs (97 to 103 atoms): 1,093 to 1,542 s each on 4 vCPUs (AMD EPYC).", "r²SCAN+rVV10 relaxation in VASP, 6 runs (97 to 103 atoms): 442 to 1,950 s each on 16 vCPUs (AMD EPYC, Intel Xeon).", "r²SCAN response to a field in VASP, 4 runs (97 to 103 atoms): 1,663 to 4,303 s each on 16 vCPUs (AMD EPYC, Intel Xeon).", "r²SCAN+rVV10 force constants in VASP, 4 runs (97 to 103 atoms): 444 to 889 s each on 16 vCPUs (AMD EPYC).", "r²SCAN+rVV10 elastic constants in VASP, 6 runs (97 to 103 atoms): 883 to 1,340 s each on 16 vCPUs (AMD EPYC).", "HSE06 levels in VASP, 4 runs (97 to 103 atoms): 172 to 274 s each on 16 vCPUs (AMD EPYC, Intel Xeon).", "r²SCAN optical spectrum in VASP, 4 runs (97 to 103 atoms): 497 to 1,051 s each on 16 vCPUs (AMD EPYC)."]}